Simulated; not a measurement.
{"material": "amorphous Ba₂P₂O₇ on 4H-SiC", "family": "amorphous insulators on GaN and silicon carbide", "design": {"channel": "4H-SiC", "host": "P", "guest": "Ba", "share": 0.5, "nitrogen": 0}, "what": "one periodic stack of amorphous Ba₂P₂O₇ and 4H-SiC(0001), with two interfaces", "formula": "Ba18C120H24O75P18Si120", "method": "Quenched from the melt with the learned potential PET-MAD, and partly relaxed in r²SCAN with the channel's inner planes held. The barriers use this stack's line-up, HSE06 edges for the channel, and dielectric-dependent PBE0 edges for the vibrating glass. The channel is two mirrored halves, whose backs are capped with hydrogen and face each other across a gap.", "check_against_measurements": {"summary": "Barriers for holes were compared with 18 photoemission values from three groups, mostly of simple oxides on GaN. A change of insulator within one group's values was 0.63 eV off, against 1.03 eV for predicting no change, but among the metal oxides alone it was hardly better than predicting no change. Barriers for electrons failed the same check (1.6 eV off, no better than no change), and oxynitrides, the interface's own dipole and the other properties are unchecked.", "properties": {"barrier for holes": {"bar": "missed, with an error in a change of 0.63 eV, where 0.5 was allowed and predicting no change gives 1.03", "least_change_taken_as_resolved": "0.65 eV"}}, "failed": {"barrier for electrons": "an error in a change of 1.63 eV, against a bar of 0.50 and 1.60 for predicting no change"}}, "known_limit": "Against 12 measured cases on GaN and SiC, ten of this method's conduction edges were within about 0.8 eV, as often high as low. MgO's was about 3 eV too low, and that of an oxide of Al and Ti 1.5 eV too high. So a change in the barrier for electrons between insulators was no better than predicting none.", "caveats": ["By our own rule, a cell is partly crystallised if its cations' strongest Bragg peak is over half a perfect crystal's. Glassy ones have 0.15 to 0.4 of it, and some lie between.", "The hybrid's gaps of these glasses can miss those of real films by about 2 eV either way. Silica's is 9.9 eV against a measured 8.9 (Afanas'ev and Stesmans, 2000), and MgO's barriers on GaN are 2.3 eV for holes and 0.1 for electrons, against a measured 1.2 and 2.8 (Supardan and colleagues, 2019)."], "quench_ps": 13.8, "partly_crystallised": false, "strongest_bragg_peak_of_the_cations": 0.266, "barriers_ev": {"electrons": 1.394, "holes": 3.284}, "r2scan_gap_at_one_k_point_ev": 1.89, "largest_force_left_ev_angstrom": 0.164, "structure_from_learned_potential": {"lattice_angstrom": [[9.228, 5.328, 0.0], [-9.228, 5.328, 0.0], [0.0, 0.0, 49.77]], "sites_fractional": [["Si", 0.0023, 0.5007, 0.5529], ["Si", 0.1655, 0.8297, 0.553], ["Si", 0.9948, 0.9974, 0.5522], ["Si", 0.1694, 0.3323, 0.5508], ["Si", 0.3338, 0.667, 0.5517], ["Si", 0.3301, 0.1704, 0.5513], ["Si", 0.5049, 0.5064, 0.5488], ["Si", 0.6659, 0.8324, 0.5487], ["Si", 0.5002, 0.0018, 0.549], ["Si", 0.667, 0.3326, 0.5489], ["Si", 0.8331, 0.6691, 0.5492], ["Si", 0.8309, 0.1666, 0.5488], ["C", 0.1669, 0.666, 0.5384], ["C", 0.3322, 0.0023, 0.5395], ["C", 0.164, 0.1646, 0.5382], ["C", 0.3345, 0.4996, 0.5381], ["C", 0.5002, 0.8351, 0.5379], ["C", 0.5002, 0.3349, 0.5385], ["C", 0.6685, 0.6693, 0.5358], ["C", 0.831, 0.0005, 0.5378], ["C", 0.6662, 0.1676, 0.5362], ["C", 0.8336, 0.5006, 0.5388], ["C", 0.0008, 0.8338, 0.5385], ["C", 0.0013, 0.3325, 0.539], ["Si", 0.1664, 0.6665, 0.5008], ["Si", 0.3323, 0.0, 0.5006], ["Si", 0.166, 0.1659, 0.5003], ["Si", 0.333, 0.4998, 0.5001], ["Si", 0.4996, 0.8335, 0.4999], ["Si", 0.4997, 0.3333, 0.5], ["Si", 0.6671, 0.6672, 0.4989], ["Si", 0.8332, 0.0001, 0.4999], ["Si", 0.6666, 0.1667, 0.499], ["Si", 0.8341, 0.5006, 0.5003], ["Si", 0.0005, 0.8334, 0.5005], ["Si", 0.0009, 0.3336, 0.5004], ["C", 0.1667, 0.5, 0.4875], ["C", 0.3333, 0.8333, 0.4875], ["C", 0.1667, 1.0, 0.4875], ["C", 0.3333, 0.3333, 0.4875], ["C", 0.5, 0.6667, 0.4875], ["C", 0.5, 0.1667, 0.4875], ["C", 0.6667, 0.5, 0.4875], ["C", 0.8333, 0.8333, 0.4875], ["C", 0.6667, 1.0, 0.4875], ["C", 0.8333, 0.3333, 0.4875], ["C", 0.0, 0.6667, 0.4875], ["C", 0.0, 0.1667, 0.4875], ["Si", 0.1667, 0.5, 0.4494], ["Si", 0.3333, 0.8333, 0.4494], ["Si", 0.1667, 1.0, 0.4494], ["Si", 0.3333, 0.3333, 0.4494], ["Si", 0.5, 0.6667, 0.4494], ["Si", 0.5, 0.1667, 0.4494], ["Si", 0.6667, 0.5, 0.4494], ["Si", 0.8333, 0.8333, 0.4494], ["Si", 0.6667, 1.0, 0.4494], ["Si", 0.8333, 0.3333, 0.4494], ["Si", 0.0, 0.6667, 0.4494], ["Si", 0.0, 0.1667, 0.4494], ["C", 0.1667, 0.6667, 0.4368], ["C", 0.3333, 0.0, 0.4368], ["C", 0.1667, 0.1667, 0.4368], ["C", 0.3333, 0.5, 0.4368], ["C", 0.5, 0.8333, 0.4368], ["C", 0.5, 0.3333, 0.4368], ["C", 0.6667, 0.6667, 0.4368], ["C", 0.8333, 0.0, 0.4368], ["C", 0.6667, 0.1667, 0.4368], ["C", 0.8333, 0.5, 0.4368], ["C", 0.0, 0.8333, 0.4368], ["C", 0.0, 0.3333, 0.4368], ["Si", 0.1667, 0.6667, 0.3988], ["Si", 0.3333, 0.0, 0.3988], ["Si", 0.1667, 0.1667, 0.3988], ["Si", 0.3333, 0.5, 0.3988], ["Si", 0.5, 0.8333, 0.3988], ["Si", 0.5, 0.3333, 0.3988], ["Si", 0.6667, 0.6667, 0.3988], ["Si", 0.8333, 0.0, 0.3988], ["Si", 0.6667, 0.1667, 0.3988], ["Si", 0.8333, 0.5, 0.3988], ["Si", 0.0, 0.8333, 0.3988], ["Si", 0.0, 0.3333, 0.3988], ["C", 1.0, 0.5, 0.3863], ["C", 0.1667, 0.8333, 0.3863], ["C", 0.0, 0.0, 0.3863], ["C", 0.1667, 0.3333, 0.3863], ["C", 0.3333, 0.6667, 0.3863], ["C", 0.3333, 0.1667, 0.3863], ["C", 0.5, 0.5, 0.3863], ["C", 0.6667, 0.8333, 0.3863], ["C", 0.5, 1.0, 0.3863], ["C", 0.6667, 0.3333, 0.3863], ["C", 0.8333, 0.6667, 0.3863], ["C", 0.8333, 0.1667, 0.3863], ["Si", 1.0, 0.5, 0.3483], ["Si", 0.1667, 0.8333, 0.3483], ["Si", 0.0, 0.0, 0.3483], ["Si", 0.1667, 0.3333, 0.3483], ["Si", 0.3333, 0.6667, 0.3483], ["Si", 0.3333, 0.1667, 0.3483], ["Si", 0.5, 0.5, 0.3483], ["Si", 0.6667, 0.8333, 0.3483], ["Si", 0.5, 1.0, 0.3483], ["Si", 0.6667, 0.3333, 0.3483], ["Si", 0.8333, 0.6667, 0.3483], ["Si", 0.8333, 0.1667, 0.3483], ["C", 0.1667, 0.6667, 0.3356], ["C", 0.3333, 0.0, 0.3356], ["C", 0.1667, 0.1667, 0.3356], ["C", 0.3333, 0.5, 0.3356], ["C", 0.5, 0.8333, 0.3356], ["C", 0.5, 0.3333, 0.3356], ["C", 0.6667, 0.6667, 0.3356], ["C", 0.8333, 0.0, 0.3356], ["C", 0.6667, 0.1667, 0.3356], ["C", 0.8333, 0.5, 0.3356], ["C", 0.0, 0.8333, 0.3356], ["C", 0.0, 0.3333, 0.3356], ["H", 0.1667, 0.6667, 0.3141], ["H", 0.3333, 0.0, 0.3141], ["H", 0.1667, 0.1667, 0.3141], ["H", 0.3333, 0.5, 0.3141], ["H", 0.5, 0.8333, 0.3141], ["H", 0.5, 0.3333, 0.3141], ["H", 0.6667, 0.6667, 0.3141], ["H", 0.8333, 0.0, 0.3141], ["H", 0.6667, 0.1667, 0.3141], ["H", 0.8333, 0.5, 0.3141], ["H", 0.0, 0.8333, 0.3141], ["H", 0.0, 0.3333, 0.3141], ["Si", 0.0, 0.4998, 0.0002], ["Si", 0.1706, 0.8329, 0.0001], ["Si", 0.9994, 0.0064, 0.9988], ["Si", 0.1642, 0.3321, 0.9987], ["Si", 0.3297, 0.6686, 0.9997], ["Si", 0.3398, 0.1699, 0.0011], ["Si", 0.4972, 0.4982, 0.999], ["Si", 0.6665, 0.8299, 0.997], ["Si", 0.5044, 0.0072, 0.0022], ["Si", 0.6673, 0.3362, 0.0026], ["Si", 0.833, 0.6676, 0.9964], ["Si", 0.8305, 0.1696, 0.9989], ["C", 0.1669, 0.6685, 0.0134], ["C", 0.3335, 0.0006, 0.0131], ["C", 0.1698, 0.1685, 0.0115], ["C", 0.3298, 0.5012, 0.0113], ["C", 0.5003, 0.8351, 0.0112], ["C", 0.5, 0.3348, 0.014], ["C", 0.6667, 0.6659, 0.0115], ["C", 0.8316, 0.0002, 0.0115], ["C", 0.6677, 0.1702, 0.0144], ["C", 0.8337, 0.5034, 0.0123], ["C", 0.0022, 0.837, 0.0099], ["C", 0.0004, 0.3322, 0.0125], ["Si", 0.1668, 0.667, 0.0508], ["Si", 0.3331, 0.9999, 0.051], ["Si", 0.1669, 0.1671, 0.0503], ["Si", 0.3322, 0.5003, 0.05], ["Si", 0.5005, 0.8333, 0.05], ["Si", 0.5001, 0.334, 0.0512], ["Si", 0.6672, 0.6666, 0.0495], ["Si", 0.8329, 0.9996, 0.0497], ["Si", 0.6674, 0.1673, 0.0514], ["Si", 0.8332, 0.5011, 0.0503], ["Si", 0.9997, 0.8337, 0.0495], ["Si", 0.0002, 0.3329, 0.0502], ["C", 0.1667, 0.5, 0.0631], ["C", 0.3333, 0.8333, 0.0631], ["C", 0.1667, 1.0, 0.0631], ["C", 0.3333, 0.3333, 0.0631], ["C", 0.5, 0.6667, 0.0631], ["C", 0.5, 0.1667, 0.0631], ["C", 0.6667, 0.5, 0.0631], ["C", 0.8333, 0.8333, 0.0631], ["C", 0.6667, 1.0, 0.0631], ["C", 0.8333, 0.3333, 0.0631], ["C", 0.0, 0.6667, 0.0631], ["C", 0.0, 0.1667, 0.0631], ["Si", 0.1667, 0.5, 0.1012], ["Si", 0.3333, 0.8333, 0.1012], ["Si", 0.1667, 1.0, 0.1012], ["Si", 0.3333, 0.3333, 0.1012], ["Si", 0.5, 0.6667, 0.1012], ["Si", 0.5, 0.1667, 0.1012], ["Si", 0.6667, 0.5, 0.1012], ["Si", 0.8333, 0.8333, 0.1012], ["Si", 0.6667, 1.0, 0.1012], ["Si", 0.8333, 0.3333, 0.1012], ["Si", 0.0, 0.6667, 0.1012], ["Si", 0.0, 0.1667, 0.1012], ["C", 0.1667, 0.6667, 0.1139], ["C", 0.3333, 0.0, 0.1139], ["C", 0.1667, 0.1667, 0.1139], ["C", 0.3333, 0.5, 0.1139], ["C", 0.5, 0.8333, 0.1139], ["C", 0.5, 0.3333, 0.1139], ["C", 0.6667, 0.6667, 0.1139], ["C", 0.8333, 0.0, 0.1139], ["C", 0.6667, 0.1667, 0.1139], ["C", 0.8333, 0.5, 0.1139], ["C", 0.0, 0.8333, 0.1139], ["C", 0.0, 0.3333, 0.1139], ["Si", 0.1667, 0.6667, 0.1518], ["Si", 0.3333, 0.0, 0.1518], ["Si", 0.1667, 0.1667, 0.1518], ["Si", 0.3333, 0.5, 0.1518], ["Si", 0.5, 0.8333, 0.1518], ["Si", 0.5, 0.3333, 0.1518], ["Si", 0.6667, 0.6667, 0.1518], ["Si", 0.8333, 0.0, 0.1518], ["Si", 0.6667, 0.1667, 0.1518], ["Si", 0.8333, 0.5, 0.1518], ["Si", 0.0, 0.8333, 0.1518], ["Si", 0.0, 0.3333, 0.1518], ["C", 1.0, 0.5, 0.1643], ["C", 0.1667, 0.8333, 0.1643], ["C", 0.0, 0.0, 0.1643], ["C", 0.1667, 0.3333, 0.1643], ["C", 0.3333, 0.6667, 0.1643], ["C", 0.3333, 0.1667, 0.1643], ["C", 0.5, 0.5, 0.1643], ["C", 0.6667, 0.8333, 0.1643], ["C", 0.5, 1.0, 0.1643], ["C", 0.6667, 0.3333, 0.1643], ["C", 0.8333, 0.6667, 0.1643], ["C", 0.8333, 0.1667, 0.1643], ["Si", 1.0, 0.5, 0.2024], ["Si", 0.1667, 0.8333, 0.2024], ["Si", 0.0, 0.0, 0.2024], ["Si", 0.1667, 0.3333, 0.2024], ["Si", 0.3333, 0.6667, 0.2024], ["Si", 0.3333, 0.1667, 0.2024], ["Si", 0.5, 0.5, 0.2024], ["Si", 0.6667, 0.8333, 0.2024], ["Si", 0.5, 1.0, 0.2024], ["Si", 0.6667, 0.3333, 0.2024], ["Si", 0.8333, 0.6667, 0.2024], ["Si", 0.8333, 0.1667, 0.2024], ["C", 0.1667, 0.6667, 0.215], ["C", 0.3333, 0.0, 0.215], ["C", 0.1667, 0.1667, 0.215], ["C", 0.3333, 0.5, 0.215], ["C", 0.5, 0.8333, 0.215], ["C", 0.5, 0.3333, 0.215], ["C", 0.6667, 0.6667, 0.215], ["C", 0.8333, 0.0, 0.215], ["C", 0.6667, 0.1667, 0.215], ["C", 0.8333, 0.5, 0.215], ["C", 0.0, 0.8333, 0.215], ["C", 0.0, 0.3333, 0.215], ["H", 0.1667, 0.6667, 0.2365], ["H", 0.3333, 0.0, 0.2365], ["H", 0.1667, 0.1667, 0.2365], ["H", 0.3333, 0.5, 0.2365], ["H", 0.5, 0.8333, 0.2365], ["H", 0.5, 0.3333, 0.2365], ["H", 0.6667, 0.6667, 0.2365], ["H", 0.8333, 0.0, 0.2365], ["H", 0.6667, 0.1667, 0.2365], ["H", 0.8333, 0.5, 0.2365], ["H", 0.0, 0.8333, 0.2365], ["H", 0.0, 0.3333, 0.2365], ["O", 0.342, 0.2086, 0.6801], ["Ba", 0.2895, 0.7236, 0.8817], ["O", 0.407, 0.2646, 0.8053], ["O", 0.3301, 0.1992, 0.5845], ["P", 0.6399, 0.7962, 0.8746], ["P", 0.0046, 0.9152, 0.7784], ["O", 0.9742, 0.9924, 0.5836], ["O", 0.1966, 0.8327, 0.966], ["P", 0.6603, 0.1659, 0.5943], ["O", 0.6653, 0.4852, 0.8142], ["O", 0.6037, 0.7263, 0.7012], ["O", 0.2452, 0.9584, 0.6618], ["P", 0.9927, 0.3876, 0.6867], ["O", 0.0653, 0.0468, 0.6709], ["Ba", 0.5767, 0.1754, 0.6729], ["O", 0.7639, 0.325, 0.8297], ["O", 0.5774, 0.8985, 0.8601], ["Ba", 0.6196, 0.5854, 0.9304], ["Ba", 0.6758, 0.9931, 0.9301], ["O", 0.8754, 0.2677, 0.6704], ["O", 0.9411, 0.6197, 0.6546], ["O", 0.7801, 0.8991, 0.8885], ["O", 0.6704, 0.9803, 0.7451], ["Ba", 0.0305, 0.8635, 0.6223], ["O", 0.513, 0.5067, 0.7797], ["O", 0.6654, 0.1629, 0.6239], ["P", 0.4996, 0.9033, 0.8321], ["O", 0.3801, 0.8616, 0.9291], ["O", 0.0146, 0.3214, 0.7136], ["O", 0.0506, 0.049, 0.7605], ["O", 0.5377, 0.1863, 0.9269], ["P", 0.6684, 0.6724, 0.5949], ["O", 0.5042, 0.905, 0.7039], ["Ba", 0.6733, 0.7627, 0.8046], ["O", 0.3715, 0.169, 0.9676], ["O", 0.4769, 0.4732, 0.9677], ["P", 0.5403, 0.984, 0.7338], ["O", 0.9323, 0.4895, 0.6977], ["O", 0.395, 0.8991, 0.7481], ["O", 0.5198, 0.711, 0.8952], ["P", 0.5127, 0.1788, 0.9563], ["O", 0.1485, 0.1523, 0.6217], ["Ba", 0.3235, 0.1439, 0.7504], ["O", 0.8397, 0.6734, 0.964], ["P", 0.8603, 0.5761, 0.6809], ["O", 0.8143, 0.1758, 0.9674], ["P", 0.9501, 0.6279, 0.8733], ["O", 0.1823, 0.9923, 0.7089], ["Ba", 0.4157, 0.4744, 0.6694], ["O", 0.5112, 0.0418, 0.9689], ["O", 0.0621, 0.3587, 0.7634], ["O", 0.5253, 0.0289, 0.5826], ["P", 0.5388, 0.3907, 0.7927], ["O", 0.9621, 0.9383, 0.8068], ["O", 0.0099, 0.5087, 0.9688], ["Ba", 0.2073, 0.7574, 0.7001], ["O", 0.1545, 0.307, 0.965], ["O", 0.3493, 0.6692, 0.5832], ["P", 0.1475, 0.4062, 0.7375], ["O", 0.807, 0.6723, 0.5827], ["O", 0.2069, 0.5684, 0.7332], ["O", 0.3992, 0.9599, 0.8404], ["O", 0.1839, 0.327, 0.5843], ["O", 0.7971, 0.1615, 0.5827], ["Ba", 0.7871, 0.2203, 0.7825], ["Ba", 0.1999, 0.0259, 0.8358], ["O", 0.0158, 0.5308, 0.8741], ["O", 0.3154, 0.6772, 0.9658], ["O", 0.6612, 0.302, 0.5825], ["O", 0.6667, 0.8072, 0.5821], ["O", 0.8473, 0.6038, 0.8964], ["O", 0.6192, 0.9904, 0.8119], ["O", 0.8993, 0.7013, 0.7002], ["Ba", 0.6862, 0.5689, 0.7368], ["O", 0.9753, 0.1842, 0.927], ["Ba", 0.9064, 0.9751, 0.7155], ["O", 0.6974, 0.4682, 0.6807], ["Ba", 0.8888, 0.0982, 0.6324], ["O", 0.6594, 0.8201, 0.9649], ["O", 0.0051, 0.0327, 0.965], ["Ba", 0.8995, 0.391, 0.9292], ["O", 0.7029, 0.9502, 0.6719], ["P", 0.5682, 0.8249, 0.6844], ["O", 0.648, 0.7036, 0.8528], ["O", 0.1373, 0.8918, 0.7814], ["Ba", 0.1843, 0.6184, 0.6191], ["Ba", 0.018, 0.8549, 0.926], ["O", 0.4396, 0.7414, 0.6657], ["O", 0.6079, 0.3397, 0.771], ["P", 0.8092, 0.4768, 0.8221], ["P", 0.0845, 0.1745, 0.9448], ["O", 0.4069, 0.7459, 0.822], ["O", 0.6455, 0.3182, 0.9688], ["O", 0.8713, 0.7868, 0.7641], ["O", 0.3735, 0.3907, 0.6207], ["O", 0.6787, 0.6834, 0.6244], ["O", 0.997, 0.4896, 0.5846], ["O", 0.1376, 0.6608, 0.9271], ["O", 0.165, 0.8265, 0.5851], ["O", 0.861, 0.5941, 0.8452], ["P", 0.2616, 0.2679, 0.6043], ["P", 0.2581, 0.7543, 0.9467], ["O", 0.1345, 0.4802, 0.6723], ["O", 0.9156, 0.5341, 0.7989], ["O", 0.5394, 0.5348, 0.5818], ["O", 0.0677, 0.7898, 0.8706], ["P", 0.2077, 0.0544, 0.6799], ["Ba", 0.1987, 0.6755, 0.7835], ["O", 0.1851, 0.1452, 0.9284], ["O", 0.2514, 0.354, 0.7304], ["O", 0.5715, 0.1366, 0.7265]]}, "structure_after_r2scan": {"lattice_angstrom": [[9.228, 5.328, 0.0], [-9.228, 5.328, 0.0], [0.0, 0.0, 49.77]], "sites_fractional": [["Si", 0.0024, 0.5013, 0.5528], ["Si", 0.1674, 0.8302, 0.5526], ["Si", 0.9949, 0.9946, 0.5523], ["Si", 0.166, 0.3304, 0.5506], ["Si", 0.3334, 0.667, 0.5522], ["Si", 0.3289, 0.1702, 0.5517], ["Si", 0.5051, 0.5061, 0.5498], ["Si", 0.666, 0.8325, 0.5487], ["Si", 0.5, 0.0015, 0.5492], ["Si", 0.6675, 0.332, 0.5495], ["Si", 0.8341, 0.6682, 0.5489], ["Si", 0.8314, 0.1662, 0.5486], ["C", 0.1674, 0.6658, 0.5383], ["C", 0.3332, 0.0036, 0.5396], ["C", 0.1631, 0.1637, 0.5384], ["C", 0.334, 0.4985, 0.5388], ["C", 0.5, 0.8347, 0.5382], ["C", 0.5003, 0.3346, 0.5394], ["C", 0.6679, 0.6683, 0.5362], ["C", 0.8319, 0.0, 0.538], ["C", 0.6663, 0.1673, 0.5364], ["C", 0.8332, 0.4997, 0.5388], ["C", 0.0013, 0.8328, 0.5383], ["C", 0.0004, 0.3327, 0.5388], ["Si", 0.1665, 0.6663, 0.5007], ["Si", 0.3326, 0.0005, 0.5006], ["Si", 0.1657, 0.1655, 0.5003], ["Si", 0.3331, 0.4996, 0.5004], ["Si", 0.4995, 0.8335, 0.5], ["Si", 0.4997, 0.3334, 0.5003], ["Si", 0.6668, 0.6669, 0.499], ["Si", 0.8334, 0.0, 0.4999], ["Si", 0.6666, 0.1666, 0.4991], ["Si", 0.8339, 0.5002, 0.5002], ["Si", 0.0007, 0.8332, 0.5004], ["Si", 0.0007, 0.3336, 0.5003], ["C", 0.1667, 0.5, 0.4875], ["C", 0.3333, 0.8333, 0.4875], ["C", 0.1667, 1.0, 0.4875], ["C", 0.3333, 0.3333, 0.4875], ["C", 0.5, 0.6667, 0.4875], ["C", 0.5, 0.1667, 0.4875], ["C", 0.6667, 0.5, 0.4875], ["C", 0.8333, 0.8333, 0.4875], ["C", 0.6667, 1.0, 0.4875], ["C", 0.8333, 0.3333, 0.4875], ["C", 0.0, 0.6667, 0.4875], ["C", 0.0, 0.1667, 0.4875], ["Si", 0.1667, 0.5, 0.4494], ["Si", 0.3333, 0.8333, 0.4494], ["Si", 0.1667, 1.0, 0.4494], ["Si", 0.3333, 0.3333, 0.4494], ["Si", 0.5, 0.6667, 0.4494], ["Si", 0.5, 0.1667, 0.4494], ["Si", 0.6667, 0.5, 0.4494], ["Si", 0.8333, 0.8333, 0.4494], ["Si", 0.6667, 1.0, 0.4494], ["Si", 0.8333, 0.3333, 0.4494], ["Si", 0.0, 0.6667, 0.4494], ["Si", 0.0, 0.1667, 0.4494], ["C", 0.1667, 0.6667, 0.4368], ["C", 0.3333, 0.0, 0.4368], ["C", 0.1667, 0.1667, 0.4368], ["C", 0.3333, 0.5, 0.4368], ["C", 0.5, 0.8333, 0.4368], ["C", 0.5, 0.3333, 0.4368], ["C", 0.6667, 0.6667, 0.4368], ["C", 0.8333, 0.0, 0.4368], ["C", 0.6667, 0.1667, 0.4368], ["C", 0.8333, 0.5, 0.4368], ["C", 0.0, 0.8333, 0.4368], ["C", 0.0, 0.3333, 0.4368], ["Si", 0.1667, 0.6667, 0.3988], ["Si", 0.3333, 0.0, 0.3988], ["Si", 0.1667, 0.1667, 0.3988], ["Si", 0.3333, 0.5, 0.3988], ["Si", 0.5, 0.8333, 0.3988], ["Si", 0.5, 0.3333, 0.3988], ["Si", 0.6667, 0.6667, 0.3988], ["Si", 0.8333, 0.0, 0.3988], ["Si", 0.6667, 0.1667, 0.3988], ["Si", 0.8333, 0.5, 0.3988], ["Si", 0.0, 0.8333, 0.3988], ["Si", 0.0, 0.3333, 0.3988], ["C", 1.0, 0.5, 0.3863], ["C", 0.1667, 0.8333, 0.3863], ["C", 0.0, 0.0, 0.3863], ["C", 0.1667, 0.3333, 0.3863], ["C", 0.3333, 0.6667, 0.3863], ["C", 0.3333, 0.1667, 0.3863], ["C", 0.5, 0.5, 0.3863], ["C", 0.6667, 0.8333, 0.3863], ["C", 0.5, 1.0, 0.3863], ["C", 0.6667, 0.3333, 0.3863], ["C", 0.8333, 0.6667, 0.3863], ["C", 0.8333, 0.1667, 0.3863], ["Si", 1.0, 0.5, 0.3483], ["Si", 0.1667, 0.8333, 0.3483], ["Si", 0.0, 0.0, 0.3483], ["Si", 0.1667, 0.3333, 0.3483], ["Si", 0.3333, 0.6667, 0.3483], ["Si", 0.3333, 0.1667, 0.3483], ["Si", 0.5, 0.5, 0.3483], ["Si", 0.6667, 0.8333, 0.3483], ["Si", 0.5, 1.0, 0.3483], ["Si", 0.6667, 0.3333, 0.3483], ["Si", 0.8333, 0.6667, 0.3483], ["Si", 0.8333, 0.1667, 0.3483], ["C", 0.1667, 0.6667, 0.3356], ["C", 0.3333, 0.0, 0.3356], ["C", 0.1667, 0.1667, 0.3356], ["C", 0.3333, 0.5, 0.3356], ["C", 0.5, 0.8333, 0.3356], ["C", 0.5, 0.3333, 0.3356], ["C", 0.6667, 0.6667, 0.3356], ["C", 0.8333, 0.0, 0.3356], ["C", 0.6667, 0.1667, 0.3356], ["C", 0.8333, 0.5, 0.3356], ["C", 0.0, 0.8333, 0.3356], ["C", 0.0, 0.3333, 0.3356], ["H", 0.1667, 0.6667, 0.3141], ["H", 0.3333, 0.0, 0.3141], ["H", 0.1667, 0.1667, 0.3141], ["H", 0.3333, 0.5, 0.3141], ["H", 0.5, 0.8333, 0.3141], ["H", 0.5, 0.3333, 0.3141], ["H", 0.6667, 0.6667, 0.3141], ["H", 0.8333, 0.0, 0.3141], ["H", 0.6667, 0.1667, 0.3141], ["H", 0.8333, 0.5, 0.3141], ["H", 0.0, 0.8333, 0.3141], ["H", 0.0, 0.3333, 0.3141], ["Si", 0.9993, 0.4983, 0.0004], ["Si", 0.1708, 0.8316, 0.0004], ["Si", 0.9985, 0.0047, 0.9992], ["Si", 0.1637, 0.3304, 0.999], ["Si", 0.3289, 0.6661, 0.0003], ["Si", 0.3389, 0.1688, 0.0015], ["Si", 0.497, 0.4975, 0.9993], ["Si", 0.6657, 0.8295, 0.9973], ["Si", 0.5034, 0.0056, 0.0024], ["Si", 0.6663, 0.3347, 0.0028], ["Si", 0.8324, 0.6661, 0.9968], ["Si", 0.83, 0.1684, 0.9993], ["C", 0.1662, 0.667, 0.0135], ["C", 0.3329, 0.9994, 0.0133], ["C", 0.1691, 0.167, 0.0117], ["C", 0.3295, 0.4995, 0.0115], ["C", 0.4994, 0.8339, 0.0112], ["C", 0.4997, 0.3341, 0.0141], ["C", 0.6664, 0.6655, 0.0116], ["C", 0.8312, 0.9992, 0.0117], ["C", 0.6671, 0.1689, 0.0145], ["C", 0.833, 0.5018, 0.0124], ["C", 0.0022, 0.8359, 0.0099], ["C", 0.0002, 0.3312, 0.0126], ["Si", 0.1666, 0.6667, 0.0509], ["Si", 0.3329, 0.9996, 0.0511], ["Si", 0.1669, 0.1668, 0.0503], ["Si", 0.332, 0.4999, 0.05], ["Si", 0.5002, 0.8332, 0.0501], ["Si", 0.5001, 0.3339, 0.0512], ["Si", 0.667, 0.6664, 0.0496], ["Si", 0.8327, 0.9994, 0.0498], ["Si", 0.6673, 0.1671, 0.0514], ["Si", 0.8328, 0.5006, 0.0503], ["Si", 0.9999, 0.8335, 0.0496], ["Si", 0.0002, 0.3327, 0.0503], ["C", 0.1667, 0.5, 0.0631], ["C", 0.3333, 0.8333, 0.0631], ["C", 0.1667, 1.0, 0.0631], ["C", 0.3333, 0.3333, 0.0631], ["C", 0.5, 0.6667, 0.0631], ["C", 0.5, 0.1667, 0.0631], ["C", 0.6667, 0.5, 0.0631], ["C", 0.8333, 0.8333, 0.0631], ["C", 0.6667, 1.0, 0.0631], ["C", 0.8333, 0.3333, 0.0631], ["C", 0.0, 0.6667, 0.0631], ["C", 0.0, 0.1667, 0.0631], ["Si", 0.1667, 0.5, 0.1012], ["Si", 0.3333, 0.8333, 0.1012], ["Si", 0.1667, 1.0, 0.1012], ["Si", 0.3333, 0.3333, 0.1012], ["Si", 0.5, 0.6667, 0.1012], ["Si", 0.5, 0.1667, 0.1012], ["Si", 0.6667, 0.5, 0.1012], ["Si", 0.8333, 0.8333, 0.1012], ["Si", 0.6667, 1.0, 0.1012], ["Si", 0.8333, 0.3333, 0.1012], ["Si", 0.0, 0.6667, 0.1012], ["Si", 0.0, 0.1667, 0.1012], ["C", 0.1667, 0.6667, 0.1139], ["C", 0.3333, 0.0, 0.1139], ["C", 0.1667, 0.1667, 0.1139], ["C", 0.3333, 0.5, 0.1139], ["C", 0.5, 0.8333, 0.1139], ["C", 0.5, 0.3333, 0.1139], ["C", 0.6667, 0.6667, 0.1139], ["C", 0.8333, 0.0, 0.1139], ["C", 0.6667, 0.1667, 0.1139], ["C", 0.8333, 0.5, 0.1139], ["C", 0.0, 0.8333, 0.1139], ["C", 0.0, 0.3333, 0.1139], ["Si", 0.1667, 0.6667, 0.1518], ["Si", 0.3333, 0.0, 0.1518], ["Si", 0.1667, 0.1667, 0.1518], ["Si", 0.3333, 0.5, 0.1518], ["Si", 0.5, 0.8333, 0.1518], ["Si", 0.5, 0.3333, 0.1518], ["Si", 0.6667, 0.6667, 0.1518], ["Si", 0.8333, 0.0, 0.1518], ["Si", 0.6667, 0.1667, 0.1518], ["Si", 0.8333, 0.5, 0.1518], ["Si", 0.0, 0.8333, 0.1518], ["Si", 0.0, 0.3333, 0.1518], ["C", 1.0, 0.5, 0.1643], ["C", 0.1667, 0.8333, 0.1643], ["C", 0.0, 0.0, 0.1643], ["C", 0.1667, 0.3333, 0.1643], ["C", 0.3333, 0.6667, 0.1643], ["C", 0.3333, 0.1667, 0.1643], ["C", 0.5, 0.5, 0.1643], ["C", 0.6667, 0.8333, 0.1643], ["C", 0.5, 1.0, 0.1643], ["C", 0.6667, 0.3333, 0.1643], ["C", 0.8333, 0.6667, 0.1643], ["C", 0.8333, 0.1667, 0.1643], ["Si", 1.0, 0.5, 0.2024], ["Si", 0.1667, 0.8333, 0.2024], ["Si", 0.0, 0.0, 0.2024], ["Si", 0.1667, 0.3333, 0.2024], ["Si", 0.3333, 0.6667, 0.2024], ["Si", 0.3333, 0.1667, 0.2024], ["Si", 0.5, 0.5, 0.2024], ["Si", 0.6667, 0.8333, 0.2024], ["Si", 0.5, 1.0, 0.2024], ["Si", 0.6667, 0.3333, 0.2024], ["Si", 0.8333, 0.6667, 0.2024], ["Si", 0.8333, 0.1667, 0.2024], ["C", 0.1667, 0.6667, 0.215], ["C", 0.3333, 0.0, 0.215], ["C", 0.1667, 0.1667, 0.215], ["C", 0.3333, 0.5, 0.215], ["C", 0.5, 0.8333, 0.215], ["C", 0.5, 0.3333, 0.215], ["C", 0.6667, 0.6667, 0.215], ["C", 0.8333, 0.0, 0.215], ["C", 0.6667, 0.1667, 0.215], ["C", 0.8333, 0.5, 0.215], ["C", 0.0, 0.8333, 0.215], ["C", 0.0, 0.3333, 0.215], ["H", 0.1667, 0.6667, 0.2365], ["H", 0.3333, 0.0, 0.2365], ["H", 0.1667, 0.1667, 0.2365], ["H", 0.3333, 0.5, 0.2365], ["H", 0.5, 0.8333, 0.2365], ["H", 0.5, 0.3333, 0.2365], ["H", 0.6667, 0.6667, 0.2365], ["H", 0.8333, 0.0, 0.2365], ["H", 0.6667, 0.1667, 0.2365], ["H", 0.8333, 0.5, 0.2365], ["H", 0.0, 0.8333, 0.2365], ["H", 0.0, 0.3333, 0.2365], ["O", 0.3629, 0.1615, 0.6873], ["Ba", 0.2828, 0.6968, 0.8826], ["O", 0.4098, 0.2289, 0.8038], ["O", 0.3226, 0.1993, 0.5854], ["P", 0.6297, 0.7669, 0.8725], ["P", 0.0023, 0.878, 0.7753], ["O", 0.9753, 0.9827, 0.5841], ["O", 0.201, 0.831, 0.9661], ["P", 0.6637, 0.1647, 0.5945], ["O", 0.6638, 0.4528, 0.8136], ["O", 0.6081, 0.6757, 0.7024], ["O", 0.2738, 0.9253, 0.6631], ["P", 0.9916, 0.3299, 0.6878], ["O", 0.0953, 0.0139, 0.6721], ["Ba", 0.5877, 0.1207, 0.675], ["O", 0.7688, 0.2995, 0.8302], ["O", 0.562, 0.8711, 0.861], ["Ba", 0.6176, 0.5907, 0.931], ["Ba", 0.6764, 0.9961, 0.9308], ["O", 0.8794, 0.2052, 0.6718], ["O", 0.9573, 0.5743, 0.6541], ["O", 0.7432, 0.8562, 0.8934], ["O", 0.6665, 0.9178, 0.7496], ["Ba", 0.0502, 0.8475, 0.6223], ["O", 0.5164, 0.4654, 0.7771], ["O", 0.6708, 0.1561, 0.6241], ["P", 0.4928, 0.8711, 0.8318], ["O", 0.3834, 0.8481, 0.9292], ["O", 0.0113, 0.2714, 0.7158], ["O", 0.0541, 0.01, 0.7567], ["O", 0.5335, 0.1828, 0.9271], ["P", 0.6768, 0.6762, 0.5949], ["O", 0.5029, 0.8462, 0.7078], ["Ba", 0.6632, 0.7338, 0.7991], ["O", 0.3703, 0.1674, 0.9679], ["O", 0.4772, 0.4735, 0.9679], ["P", 0.5435, 0.9304, 0.7372], ["O", 0.9303, 0.4333, 0.6972], ["O", 0.3982, 0.8556, 0.7516], ["O", 0.4958, 0.6434, 0.8861], ["P", 0.5104, 0.1767, 0.9564], ["O", 0.1368, 0.144, 0.6229], ["Ba", 0.3299, 0.1001, 0.7499], ["O", 0.8389, 0.6712, 0.9643], ["P", 0.8665, 0.5254, 0.6793], ["O", 0.8138, 0.174, 0.9678], ["P", 0.9448, 0.6098, 0.8734], ["O", 0.1873, 0.9297, 0.71], ["Ba", 0.3823, 0.4059, 0.6729], ["O", 0.5094, 0.0399, 0.9689], ["O", 0.0698, 0.3144, 0.7653], ["O", 0.5273, 0.0286, 0.583], ["P", 0.543, 0.3541, 0.7915], ["O", 0.9514, 0.9046, 0.8025], ["O", 0.0085, 0.5066, 0.9691], ["Ba", 0.2091, 0.7005, 0.6984], ["O", 0.1534, 0.3031, 0.9653], ["O", 0.3489, 0.6692, 0.5837], ["P", 0.148, 0.3611, 0.7387], ["O", 0.8112, 0.6712, 0.5826], ["O", 0.2021, 0.5224, 0.7344], ["O", 0.3848, 0.9208, 0.8382], ["O", 0.1665, 0.317, 0.5845], ["O", 0.7996, 0.1595, 0.5827], ["Ba", 0.7903, 0.1845, 0.7838], ["Ba", 0.1879, 0.9891, 0.8331], ["O", 0.008, 0.5107, 0.8757], ["O", 0.3115, 0.6688, 0.9663], ["O", 0.6644, 0.3015, 0.5834], ["O", 0.6707, 0.8097, 0.5824], ["O", 0.845, 0.5945, 0.8964], ["O", 0.6169, 0.9629, 0.8129], ["O", 0.9032, 0.6492, 0.6988], ["Ba", 0.6897, 0.5188, 0.7348], ["O", 0.9746, 0.1817, 0.9272], ["Ba", 0.9104, 0.922, 0.7126], ["O", 0.7046, 0.4181, 0.6782], ["Ba", 0.8507, 0.029, 0.6271], ["O", 0.6583, 0.8208, 0.9651], ["O", 0.003, 0.0294, 0.9653], ["Ba", 0.8935, 0.3872, 0.9301], ["O", 0.6913, 0.8989, 0.6732], ["P", 0.5638, 0.7705, 0.6866], ["O", 0.6844, 0.7268, 0.8481], ["O", 0.135, 0.8571, 0.7809], ["Ba", 0.1809, 0.5562, 0.6191], ["Ba", 0.0159, 0.8447, 0.9276], ["O", 0.4301, 0.6836, 0.6694], ["O", 0.6171, 0.301, 0.7714], ["P", 0.8096, 0.45, 0.8225], ["P", 0.0824, 0.1702, 0.9451], ["O", 0.409, 0.7139, 0.8213], ["O", 0.6437, 0.3153, 0.9689], ["O", 0.8746, 0.7469, 0.7607], ["O", 0.3491, 0.3892, 0.6211], ["O", 0.6982, 0.6994, 0.6242], ["O", 0.9968, 0.4913, 0.5845], ["O", 0.1357, 0.6572, 0.9276], ["O", 0.1735, 0.8301, 0.5844], ["O", 0.8518, 0.565, 0.8456], ["P", 0.2451, 0.26, 0.6047], ["P", 0.2582, 0.7481, 0.9471], ["O", 0.136, 0.4233, 0.6742], ["O", 0.9199, 0.5105, 0.7999], ["O", 0.5434, 0.537, 0.5833], ["O", 0.0642, 0.7693, 0.8692], ["P", 0.2282, 0.0093, 0.6825], ["Ba", 0.1979, 0.6416, 0.784], ["O", 0.1823, 0.139, 0.929], ["O", 0.2554, 0.3148, 0.7304], ["O", 0.5867, 0.0858, 0.7295]]}, "definitions": "The barrier for holes is the channel's valence edge less the insulator's, and that for electrons is the insulator's conduction edge less the channel's. By our own rule, the glass's valence edge passes over one filled level for every 20 anions, which in oxides usually puts it 0.2 to 0.7 eV under the highest, and with nitrogen can put it further. Its conduction edge passes over up to as many empty levels that are spread over fewer than ten atoms.", "run_times": ["r²SCAN and HSE06 on the channel's crystal (8 atoms): 8 s on 16 vCPUs (Intel Xeon).", "melt, quench and vibrations of the glass with PET-MAD, 6 runs (99 atoms): 2,011 to 3,198 s each on 4 vCPUs (AMD EPYC).", "r²SCAN relaxation of the glass in the DFT code, 6 runs (99 atoms): 375 to 637 s each on 16 vCPUs (AMD EPYC, Intel Xeon).", "levels of the glass in the DFT code, once with HSE06 and twice with dielectric-dependent PBE0, 6 runs (99 atoms): 224 to 666 s each on 16 vCPUs (AMD EPYC, Intel Xeon).", "melt and quench of the insulator on the channel with PET-MAD, 10 runs (279 atoms): 1,314 to 1,644 s each on 16 vCPUs (AMD EPYC).", "r²SCAN relaxation of the stack in the DFT code, 10 runs (375 atoms): 294 to 731 s each on 16 vCPUs (Intel Xeon)."]}